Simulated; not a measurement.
{"formula": "MoCo3", "space_group": "P6_3/mmc", "property": "altermagnetism and spin splitting", "method": {"name": "r²SCAN", "program": "dft", "known_error": "Its classing of a given order agreed with a second analysis for all 137 antiferromagnets in our tests, so it is as sure as the calculated order and structure."}, "notes": ["The remaining notes are on the crystal's structure and ground state.", "r²SCAN puts the magnetic metals Cr, Fe and Co too low in energy beside many of their compounds, so one that has been made can seem unstable, most of all where that element is among its competing phases.", "A non-collinear magnetic order, of which none was calculated, may be lower.", "r²SCAN can give a metal moments that are too large, or that the real one lacks, and can choose the wrong order."], "caution": "The crystal's structure or ground state is in some doubt; see the notes after the results.", "structure": {"cell": {"a": 5.076, "c": 4.132}, "sites": [["Mo", "2c", "1/3", "2/3", 0.25], ["Co", "6h", 0.8374, 0.6748, 0.25]], "relaxed_in": "r²SCAN", "starting_structure": "a measured one from the Crystallography Open Database"}, "values": {"is_altermagnet": false, "largest_spin_moment_within_a_sphere_μB": 1.27, "best_other_order_less_best_altermagnet_meV_per_magnetic_atom": -64}, "ground_state": {"method": "r²SCAN", "program": "dft", "energy_above_hull_meV_per_atom": 102, "magnetic_order": "antiferromagnetic"}, "notes_on_the_results": {"notes": ["In the calculated order, spins are parallel out to 2.51 Å, and opposed in 2/3 of the Co–Co pairs at 2.60 Å and in none at 3.53 Å. The real crystal's pattern can be another.", "It isn't an altermagnet, since a translation takes one spin's atoms to the other's, which makes the two spins' bands the same at every k-point. Of the orders that were searched, the best altermagnet lies 64 meV per Co higher. That compares the best order of each sort on the structure and k-points of the search's rougher runs, and so leaves out what each gains by relaxing.", "The remaining notes are on the crystal's structure and ground state.", "In its magnetic order, a distortion strains the crystal by up to 0.9% and shifts atoms by up to 0.01 Å, which is averaged out in the structure that is given."]}}